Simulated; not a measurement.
{"title": "CH₃Cl breaking its C–Cl bond, on bare monoclinic ZrO₂(-111)", "sort": "an etchant's dissociation", "process": "chemical etching, by neutral molecules or atoms in a vacuum, with no ions, light or solvent", "equation": "the surface + CH₃Cl(g) → CH₃ (on 1 O) + Cl (on 2 Zr)", "notation": "A star marks an atom that is bound to the rest of the solid, a dot a dangling bond, and (g) one molecule or atom in the gas.", "surface": "bare monoclinic ZrO₂(-111).", "molecules": ["CH₃Cl, chloromethane"], "series": [{"series": "A molecule breaks one of its bonds on a bare surface (the surface: bare monoclinic ZrO₂(-111))", "what_changes": "the etchant", "here": "CH₃Cl"}, {"series": "A molecule breaks one of its bonds on a bare surface (the etchant: CH₃Cl)", "what_changes": "the surface and its site", "here": "bare monoclinic ZrO₂(-111)"}], "method": {"slab": "The slab was cut from the bulk crystal, with 3 trilayers, of which the lowest is held. Its back is bare and relaxed. For this record DFT relaxed all but the 36 held atoms of the slab's 108 (Zr₃₆O₇₂), in a periodic cell of 11.97 by 12.18 Å at 114° (1.33 nm²) that is 25 Å high.", "dft": "Plane-wave PAW DFT, with a cutoff of 540 eV (around which the plane waves fade out), the Γ point alone, Gaussian smearing of 0.01 eV and a dipole correction. Each gas is one molecule in a box, at the same cutoff. Structures were converged on r²SCAN+rVV10's own forces, to 0.03 eV/Å unless a doubt says otherwise, by our optimiser, in which a learned potential only chooses the next point. Each energy is then a single point with a search for lower electronic states, magnetic ones included. The values in HSE06-D3(BJ), rev-vdW-DF2, RPBE and ωB97M-V are such single points on r²SCAN+rVV10's structures, and not those methods' own minima or saddles. RPBE has no dispersion term, so can put a state that dispersion binds, as it does a large adsorbed molecule, far too high.", "search": "Paths were searched with the potential PET-MAD (PET-MAD-S 1.6, learned from r²SCAN without spin), with D3(BJ) added. From 15 choices of reacting atoms it relaxed 112 poses with the bonds half made, tried to climb from 16 of them to saddles, and drove the bonds from 10 other starts, and found 24 paths, repeats included. 4 of the lowest paths were then tried in DFT. Each saddle has a negative curvature in DFT, and was followed down on both sides. A lower path, or another reaction altogether, may exist. Any barrier between the gas and the path's start wasn't searched for in DFT. Beside those counts, a second search from 40 new starts, with another learned potential, offered DFT one further path. The lowest product was sought from poses of the whole gas, and then by 640 relaxations in another learned potential, with the fragments set down at random sites or as in like cases' products. DFT relaxed 4 of the forms that those searches gave. The times that are listed leave out those searches' runs on the potentials. ", "zero_point_terms": "They are harmonic, from the vibrations of 15 atoms at and around the reacting bonds, with all the others held.", "warnings": "The optimiser's points go through the program's interface for dynamics, which can warn of a trajectory's energy whenever the search jumps to an unrelated structure. A real change of electronic state at a given structure shows against its single point, and is then listed as a doubt."}, "known_errors": ["This sort of step hasn't been checked against measurements. Where 17 saddles from the same search were set against experiments, mostly for small molecules on silicon and metals, r²SCAN+rVV10's energy from the gas was off by 0.38 eV on average (70% of their mean size), and too low in 16.", "In a random 44 steps with a whole barrier, a harder search from another seed moved that by a mean 0.04 eV (3%), and lowered no highest saddle by over 0.05 eV, but in two it found only a barrier 0.3 or 0.5 eV (5 or 48%) higher. Of eight with a partial or stray path, it lowered one by 1.05 eV (75% of those barriers' mean). Of 11 with no barrier, it gave a saddle in one. ", "Energies are electronic ones, extrapolated to no smearing, with no zero-point, thermal or entropy terms and no spin–orbit coupling. They hold for this slab and coverage, and the slab's size wasn't varied for this case.", "The usual search tries only some starts, at nearby pairs of sites, so for a dissociation it can miss a much easier route, such as an attack from another side or by a farther atom."], "reacting_bonds": {"mechanism_searched": "One C–Cl bond parts. The halves were drawn towards open atoms of the surface, but are free to end anywhere, or to part further.", "site_and_mechanism": "with Cl drawn to Zr and C to O", "bonds_to_break": ["Cl113–C109"], "pairs_that_the_search_drew_together": ["Zr88–Cl113", "O107–C109"]}, "outcome": "One saddle was found on the path. The lowest product found with no other bond of the gas parted is another form of CH₃ (on 1 O) + Cl (on 2 Zr). At the saddle O107–C109 is 2.09 Å and the angle O107–C109–Cl113 is 145°, so O107 attacks from behind the bond. ", "values": [{"quantity": "barrier", "definition": "The energy of the saddle less that of the path's start.", "eV": {"r²SCAN+rVV10": 1.3, "HSE06-D3(BJ)": 1.44, "rev-vdW-DF2": 1.26, "RPBE": 1.45, "ωB97M-V": 1.49}, "agreement": "The slab's 4 methods with dispersion span 0.23 eV, or 18% of r²SCAN+rVV10's value.", "zero_point_term_to_add_eV": {"r²SCAN+rVV10": -0.03}}, {"quantity": "saddle's energy from the gas", "definition": "The energy of the saddle less that of the reactants apart. It's negative where the saddle lies below the gas's level.", "eV": {"r²SCAN+rVV10": 0.52, "HSE06-D3(BJ)": 0.66, "rev-vdW-DF2": 0.61, "RPBE": 1.54, "ωB97M-V": 0.7}, "agreement": "The slab's 4 methods with dispersion agree on the sign, and span 0.18 eV, or 35% of r²SCAN+rVV10's value. RPBE, without dispersion, has the same sign as r²SCAN+rVV10.", "zero_point_term_to_add_eV": {"r²SCAN+rVV10": 0.02}}, {"quantity": "reverse barrier", "definition": "The energy of the saddle less that of the path's end.", "eV": {"r²SCAN+rVV10": 2.38, "HSE06-D3(BJ)": 2.58, "rev-vdW-DF2": 2.21, "RPBE": 2.19, "ωB97M-V": 2.67}, "agreement": "The slab's 4 methods with dispersion span 0.46 eV, or 19% of r²SCAN+rVV10's value.", "zero_point_term_to_add_eV": {"r²SCAN+rVV10": -0.04}}, {"quantity": "largest rise", "definition": "Each method's own largest rise from one state to a later one, between the reactants and the products, among the states that it calculated. In r²SCAN+rVV10 it's from the path's start to the saddle.", "eV": {"r²SCAN+rVV10": 1.3, "HSE06-D3(BJ)": 1.44, "rev-vdW-DF2": 1.26, "RPBE": 1.54, "ωB97M-V": 1.49}, "agreement": "The slab's 4 methods with dispersion span 0.23 eV, or 18% of r²SCAN+rVV10's value.", "zero_point_term_to_add_eV": {"r²SCAN+rVV10": -0.03}}, {"quantity": "adsorption energy", "definition": "The energy of the path's start less that of the reactants apart. It's negative where the gas binds, before it reacts. Only places near the reacting sites were searched.", "eV": {"r²SCAN+rVV10": -0.78, "HSE06-D3(BJ)": -0.79, "rev-vdW-DF2": -0.65, "RPBE": 0.09, "ωB97M-V": -0.79}, "agreement": "The slab's 4 methods with dispersion agree on the sign, and span 0.14 eV, or 18% of r²SCAN+rVV10's value. RPBE, without dispersion, has the opposite sign to r²SCAN+rVV10.", "zero_point_term_to_add_eV": {"r²SCAN+rVV10": 0.05}}, {"quantity": "reaction energy", "definition": "The energy of the path's end less that of the reactants apart. It's negative where the step releases energy. The product is the minimum in which this path ends, and may not be the lowest.", "eV": {"r²SCAN+rVV10": -1.86, "HSE06-D3(BJ)": -1.92, "rev-vdW-DF2": -1.6, "RPBE": -0.66, "ωB97M-V": -1.97}, "agreement": "The slab's 4 methods with dispersion agree on the sign, and span 0.37 eV, or 20% of r²SCAN+rVV10's value. RPBE, without dispersion, has the same sign as r²SCAN+rVV10.", "zero_point_term_to_add_eV": {"r²SCAN+rVV10": 0.07}}, {"quantity": "reaction energy to the lowest product found", "definition": "The energy of the same bond's splitting, to the lowest product of a separate search over sites and conformers, which a learned potential proposed and DFT relaxed. No path to that product is given. This case's series take this value. In it C109 is bonded to H111, H110, H112 and O107; Cl113 is bonded to Zr90 and Zr97.", "eV": {"r²SCAN+rVV10": -1.92, "HSE06-D3(BJ)": -1.98, "rev-vdW-DF2": -1.67, "RPBE": -0.73, "ωB97M-V": -2.02}, "agreement": "The slab's 4 methods with dispersion agree on the sign, and span 0.35 eV, or 18% of r²SCAN+rVV10's value. RPBE, without dispersion, has the same sign as r²SCAN+rVV10."}], "rate_constants": {"about": "log₁₀ of rates in s⁻¹ over one saddle at one site, by harmonic transition-state theory. Each takes its method's energies, and r²SCAN+rVV10's quantum vibrations of the atoms that the zero-point terms cover, with those under 50 cm⁻¹ raised to that. The spread is that of the methods with dispersion. It isn't the whole error, since tunnelling, other paths, anharmonic motion and the other atoms' entropy are left out. None is given where a barrier is too low for the theory, or from a molecule that the method binds by under 3kT. They haven't been checked against measurements, and aren't rates of growth or etching.", "tables": [{"of": "From the gas over the saddle. It's for a free site and an ideal gas at 1 Torr, and holds while adsorbed molecules mostly desorb again. None is given where they would mostly fill the site.", "rates": [{"celsius": 25, "log10_per_second": {"r²SCAN+rVV10": null, "HSE06-D3(BJ)": null, "rev-vdW-DF2": -9.6, "RPBE": -25.3, "ωB97M-V": null}}, {"celsius": 250, "log10_per_second": {"r²SCAN+rVV10": -3.9, "HSE06-D3(BJ)": -5.2, "rev-vdW-DF2": -4.8, "RPBE": -13.7, "ωB97M-V": -5.7}, "spread_in_decades": 1.8}, {"celsius": 600, "log10_per_second": {"r²SCAN+rVV10": -1.5, "HSE06-D3(BJ)": -2.3, "rev-vdW-DF2": -2.0, "RPBE": -7.4, "ωB97M-V": -2.5}, "spread_in_decades": 1.0}]}, {"of": "From the path's start over the saddle. The molecule can desorb instead, so this doesn't rank gases by how readily they react.", "rates": [{"celsius": 25, "log10_per_second": {"r²SCAN+rVV10": -9.2, "HSE06-D3(BJ)": -11.6, "rev-vdW-DF2": -8.6, "RPBE": null, "ωB97M-V": -12.4}, "spread_in_decades": 3.8}, {"celsius": 250, "log10_per_second": {"r²SCAN+rVV10": 0.2, "HSE06-D3(BJ)": -1.2, "rev-vdW-DF2": 0.5, "RPBE": null, "ωB97M-V": -1.7}, "spread_in_decades": 2.2}, {"celsius": 600, "log10_per_second": {"r²SCAN+rVV10": 5.2, "HSE06-D3(BJ)": 4.3, "rev-vdW-DF2": 5.4, "RPBE": null, "ωB97M-V": 4.1}, "spread_in_decades": 1.3}]}, {"of": "Backwards from the path's end over the saddle.", "rates": [{"celsius": 25, "log10_per_second": {"r²SCAN+rVV10": -27.2, "HSE06-D3(BJ)": -30.6, "rev-vdW-DF2": -24.4, "RPBE": -24.1, "ωB97M-V": -32.2}, "spread_in_decades": 7.8}, {"celsius": 250, "log10_per_second": {"r²SCAN+rVV10": -10.1, "HSE06-D3(BJ)": -12.1, "rev-vdW-DF2": -8.5, "RPBE": -8.4, "ωB97M-V": -13.0}, "spread_in_decades": 4.5}, {"celsius": 600, "log10_per_second": {"r²SCAN+rVV10": -1.0, "HSE06-D3(BJ)": -2.2, "rev-vdW-DF2": -0.1, "RPBE": 0.0, "ωB97M-V": -2.7}, "spread_in_decades": 2.6}]}]}, "states": {"about": "All of these are r²SCAN+rVV10's, unless a key names another method. An atom's number is its place in the cell, and a bonded neighbour is any atom within about 1.3 times the sum of the covalent radii, which at a saddle can be a mere contact. Energies count from the surface before the step, with any arriving gas far away. An imaginary wavenumber is from DFT's curvature along a direction that the optimiser's model gave, so its size is a lower limit. Stiff vibrations are the harmonic ones above 1300 cm⁻¹, of the atoms around the reacting bonds alone. A slab's gap and edges are those of the whole thin slab at its k-points, surface states and underside included, so they aren't the material's own. Where a molecule has no bound empty level, its LUMO is a state of its box. The dipole is the whole cell's, and is positive where its positive end is on top.", "in_order": [{"state": "the surface before the step", "is": "a minimum", "bonded_neighbours_Å": {"Zr88": "O96 2.06, O101 2.11, O77 2.12, O67 2.12, O79 2.12, O86 2.16", "O107": "Zr97 1.98, Zr83 1.98"}, "bader_charges_e": {"Zr88": 2.65, "O107": -1.21}, "gap_eV": {"r²SCAN+rVV10": 4.17, "HSE06-D3(BJ)": 5.26}, "band_edges_from_the_vacuum_eV": {"r²SCAN+rVV10": {"highest_filled": -6.88, "lowest_empty": -2.71}, "HSE06-D3(BJ)": {"highest_filled": -7.57, "lowest_empty": -2.31}}, "dipole_e_Å": 0.0}, {"state": "the arriving gas", "is": "a molecule of CH₃Cl", "lengths_Å": {"Cl113–C109": 1.78}, "stiff_vibrations_per_cm": [1375, 1478, 1479, 3071, 3168, 3169], "bonded_neighbours_Å": {"C109": "H112 1.09, H111 1.09, H110 1.09, Cl113 1.78", "Cl113": "C109 1.78"}, "bader_charges_e": {"C109": 0.17, "Cl113": -0.3}, "homo_lumo_gap_eV": {"r²SCAN+rVV10": 7.02, "HSE06-D3(BJ)": 7.53}}, {"state": "the path's start", "is": "a minimum", "energy_eV": -0.78, "lengths_Å": {"Cl113–C109": 1.8, "Zr88–Cl113": 2.84, "O107–C109": 3.33}, "stiff_vibrations_per_cm": [1361, 1477, 1490, 3014, 3125, 3163], "bonded_neighbours_Å": {"Zr88": "O96 2.06, O77 2.12, O79 2.12, O101 2.15, O67 2.16, O86 2.18, Cl113 2.84", "O107": "Zr83 1.99, Zr97 1.99", "C109": "H112 1.09, H111 1.09, H110 1.09, Cl113 1.80", "Cl113": "C109 1.80, Zr88 2.84"}, "bader_charges_e": {"Zr88": 2.65, "O107": -1.24, "C109": 0.1, "Cl113": -0.32, "sum over the atoms from the gas": 0.02}, "gap_eV": {"r²SCAN+rVV10": 4.16, "HSE06-D3(BJ)": 5.25}, "dipole_e_Å": 0.32}, {"state": "the saddle", "is": "a saddle", "energy_eV": 0.52, "lengths_Å": {"Cl113–C109": 2.3, "Zr88–Cl113": 2.74, "O107–C109": 2.09}, "imaginary_wavenumber_per_cm": 538, "stiff_vibrations_per_cm": [1367, 1466, 3129, 3287, 3447], "bonded_neighbours_Å": {"Zr88": "O96 2.06, O77 2.13, O79 2.14, O101 2.16, O86 2.20, O67 2.24, Cl113 2.74", "O107": "Zr97 2.04, Zr83 2.09", "C109": "H110 1.06, H112 1.07, H111 1.08", "Cl113": "Zr88 2.74"}, "bader_charges_e": {"Zr88": 2.65, "O107": -1.18, "C109": 0.11, "Cl113": -0.57, "sum over the atoms from the gas": -0.13}, "gap_eV": {"r²SCAN+rVV10": 4.09, "HSE06-D3(BJ)": 5.13}, "dipole_e_Å": 0.06}, {"state": "the path's end", "is": "a minimum", "energy_eV": -1.86, "lengths_Å": {"Cl113–C109": 3.52, "Zr88–Cl113": 2.57, "O107–C109": 1.42}, "stiff_vibrations_per_cm": [1469, 1491, 1493, 2982, 3055, 3093], "bonded_neighbours_Å": {"Zr88": "O96 2.06, O77 2.14, O79 2.15, O101 2.19, O67 2.23, O86 2.24, Cl113 2.57", "O107": "C109 1.42, Zr83 2.16, Zr97 2.17", "C109": "H112 1.09, H110 1.09, H111 1.10, O107 1.42", "Cl113": "Zr88 2.57, Zr98 3.14"}, "bader_charges_e": {"Zr88": 2.65, "O107": -1.26, "C109": 0.54, "Cl113": -0.73, "sum over the atoms from the gas": -0.15}, "gap_eV": {"r²SCAN+rVV10": 4.11, "HSE06-D3(BJ)": 5.17}, "dipole_e_Å": 0.02, "other_bonds_since_the_reactants": "Zr98–Cl113 formed"}]}, "structures": {"about": "Positions in Å of the reacting groups and the atoms that hold them, with the vacuum along +z. The minima and saddles are r²SCAN+rVV10's. The slab is periodic in its plane, so two bonded atoms may be printed a cell apart.", "the path's start": "O67 1.65 5.68 11.30; O77 3.26 7.35 12.68; O79 2.46 3.77 12.87; Zr83 2.12 9.25 13.35; O86 0.85 7.61 13.50; Zr88 2.04 5.78 13.43; O96 0.10 5.27 13.88; Zr97 -0.51 10.97 13.90; Zr98 5.15 7.26 13.91; O101 3.99 5.33 14.23; O107 0.99 10.02 14.81; C109 0.57 7.26 16.62; H110 0.50 8.19 16.05; H111 -0.21 6.54 16.41; H112 0.62 7.46 17.69; Cl113 2.13 6.47 16.18", "the saddle": "O67 1.65 5.68 11.31; O77 3.25 7.35 12.70; O79 2.45 3.77 12.89; Zr83 2.14 9.24 13.28; O86 0.85 7.62 13.48; Zr88 2.05 5.78 13.51; O96 0.08 5.24 13.77; Zr97 -0.53 10.98 13.90; Zr98 5.16 7.24 13.91; O101 4.06 5.31 14.15; O107 1.04 10.09 14.85; C109 1.42 8.47 16.12; H110 0.66 8.09 15.49; H111 1.16 8.78 17.13; H112 2.43 8.64 15.81; Cl113 2.05 6.26 16.21", "the path's end": "O67 1.66 5.69 11.30; O77 3.30 7.36 12.66; O79 2.44 3.78 12.88; Zr83 2.21 9.17 13.27; O86 0.83 7.66 13.31; Zr88 2.08 5.81 13.49; O96 0.13 5.30 13.89; Zr97 -0.58 11.00 13.84; Zr98 5.13 7.24 13.98; O101 4.12 5.26 14.06; O107 1.05 10.03 14.88; C109 1.50 10.32 16.20; H110 0.82 9.89 16.93; H111 1.54 11.41 16.34; H112 2.49 9.90 16.36; Cl113 2.54 6.99 15.73"}, "run_times": ["search for the step's paths with the learned potential PET-MAD and D3(BJ) (113 atoms): 676 s on 16 vCPUs (Intel Xeon).", "starts for a second search with the learned potential PET-MAD and D3(BJ) (113 atoms): 937 s on 8 vCPUs (AMD EPYC).", "searches for saddles and their ends with a learned potential, and not DFT (113 atoms): 54 s on one shared H100.", "single points on a second search's paths with the learned potential PET-MAD and D3(BJ) (113 atoms): 139 s on 4 vCPUs (AMD EPYC).", "r²SCAN+rVV10 relaxation, with the learned potential PET-MAD choosing the steps, 9 runs (108 to 113 atoms): 35 to 98 s each on 16 vCPUs (AMD EPYC, AMD EPYC 9755, Intel Xeon 6975P-C, Intel Xeon Platinum 8488C).", "r²SCAN+rVV10 single point, with a search for lower electronic states, 15 runs (108 to 113 atoms): 58 to 202 s each on 16 vCPUs (AMD EPYC, AMD EPYC 9755, Intel Xeon 6975P-C, Intel Xeon Platinum 8488C).", "r²SCAN+rVV10 relaxation of a molecule in the DFT code, with the learned potential PET-MAD choosing the steps (5 atoms): 13 s on 8 vCPUs (AMD EPYC).", "r²SCAN+rVV10 single point of a molecule in the DFT code, with a search for lower electronic states (5 atoms): 18 s on 8 vCPUs (AMD EPYC).", "r²SCAN+rVV10 search for saddles and their ends in the DFT code, with the learned potential PET-MAD choosing the steps (113 atoms): 807 s on 16 vCPUs (AMD EPYC).", "rev-vdW-DF2 single point, with a search for lower electronic states, 2 runs (108 to 113 atoms): 33 to 95 s each on 16 vCPUs (AMD EPYC, AMD EPYC 9755).", "RPBE single point, with a search for lower electronic states, 2 runs (108 to 113 atoms): 24 to 53 s each on 16 vCPUs (AMD EPYC, Intel Xeon 6975P-C).", "HSE06-D3(BJ) single point, with a search for lower electronic states (113 atoms): 22 s on one H100.", "ωB97M-V single point, with a search for lower electronic states (113 atoms): 43 s on one H100.", "rev-vdW-DF2 single point of a molecule in the DFT code, with a search for lower electronic states (5 atoms): 14 s on 8 vCPUs (AMD EPYC).", "RPBE single point of a molecule in the DFT code, with a search for lower electronic states (5 atoms): 7 s on 8 vCPUs (AMD EPYC).", "HSE06-D3(BJ) single point of a molecule in the DFT code, with a search for lower electronic states (5 atoms): 18 s on 8 vCPUs (AMD EPYC).", "ωB97M-V single point of a molecule in the DFT code, with a search for lower electronic states (5 atoms): 40 s on 8 vCPUs (AMD EPYC).", "HSE06-D3(BJ) single point, with a search for lower electronic states (108 atoms): 19 s on one H200.", "ωB97M-V single point, with a search for lower electronic states (108 atoms): 39 s on one H200.", "rev-vdW-DF2 single points on 3 structures in the DFT code, with a search for lower electronic states, 2 runs (113 atoms): 124 to 290 s each on 16 vCPUs (AMD EPYC, AMD EPYC 9755).", "RPBE single points on 3 structures in the DFT code, with a search for lower electronic states, 2 runs (113 atoms): 93 to 201 s each on 16 vCPUs (AMD EPYC, AMD EPYC 9755).", "HSE06-D3(BJ) single points on 3 structures in the DFT code, with a search for lower electronic states (113 atoms): 49 s on one H200.", "ωB97M-V single points on 3 structures in the DFT code, with a search for lower electronic states (113 atoms): 123 s on one H200.", "r²SCAN+rVV10 force constants by finite differences in the DFT code, 8 runs (108 to 113 atoms): 348 to 1,593 s each on 16 vCPUs (AMD EPYC, AMD EPYC 9755, Intel Xeon 6975P-C).", "r²SCAN+rVV10 force constants by finite differences in the DFT code (5 atoms): 79 s on 8 vCPUs (AMD EPYC).", "r²SCAN+rVV10 search for a saddle and its ends in the DFT code, with the learned potential PET-MAD choosing the steps (113 atoms): 920 s on 16 vCPUs (AMD EPYC 9755).", "HSE06-D3(BJ) single points on 3 structures in the DFT code, with a search for lower electronic states (113 atoms): 66 s on one H100.", "ωB97M-V single points on 3 structures in the DFT code, with a search for lower electronic states (113 atoms): 136 s on one H100."]}